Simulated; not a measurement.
{"formula": "La2MgMoO6", "space_group": "P-1", "property": "surface energy and band edges", "of": {"face": "(0 1 0)", "termination": "half a plane of Mg, with O at 0.74 Å beneath it as cut"}, "method": {"name": "r²SCAN+U (U = 2.7 eV on Mo) on a slab", "program": "dft"}, "notes": ["The cut leaves half of one plane on each side, and a face that ends in a whole plane can have very different values.", "In the slab, the orbitals that have a U started from the crystal's own filling. The free atoms were slightly shaken. The outer ions' other fillings weren't searched, and one may lie lower.", "The slab is bare and stoichiometric. A learned potential (PET-OMat) chose its cut and starting positions, from which r²SCAN+U relaxed it.", "The remaining notes are on the crystal's structure and ground state.", "The gap in r²SCAN+U may be too narrow, but a U on Mo or W can also open a gap in a crystal that is really a metal.", "r²SCAN+U can choose the wrong magnetic order, or give one to a crystal that really has none."], "caution": "Some of these results are doubtful; see the notes after them.", "structure": {"cell": {"a": 5.607, "b": 5.604, "c": 5.598, "alpha": 90.17, "beta": 118.8, "gamma": 119.79}, "sites": [["La", "2i", 0.4898, 0.7377, 0.2357], ["Mg", "1a", 0, 0, 0], ["Mo", "1g", 0, 0.5, 0.5], ["O", "2i", 0.0138, 0.6993, 0.8088], ["O", "2i", 0.0888, 0.8392, 0.3488], ["O", "2i", 0.4966, 0.3063, 0.1987]], "relaxed_in": "r²SCAN+U (U = 2.7 eV on Mo)", "starting_structure": "a calculated one from the Alexandria database", "slab": {"atoms": 60, "thickness_A": 13.8, "surface_cell": {"a": 5.6, "b": 9.83, "gamma": 88.9}}}, "values": {"surface_energy_J_per_m2": null, "ionisation_energy_eV": null, "electron_affinity_eV": null}, "ground_state": {"method": "r²SCAN+U", "program": "dft", "energy_above_hull_meV_per_atom": 0, "magnetic_order": "antiferromagnetic"}, "notes_on_the_results": {"notes": ["The slab, or the cell that it's set against, may not have kept the crystal's state of spins and orbitals, since the slab has under a quarter of that cell's gap. So its figures are unreliable, and none is given as a value.", "The cut breaks 14.5 La–O (2.39 to 3.12 Å) and 10.9 Mg–O (2.05 to 2.10 Å) bonds per nm², besides 7.3 La–O (3.18 Å) contacts, for the two new faces together.", "The remaining notes are on the crystal's structure and ground state.", "Learned potentials relaxed some other structures of this formula and put them higher, and DFT didn't calculate them, so one may still be lower."], "on_the_method": {"known_error": "None applies, since it gives no value."}}, "run_times": {"this_property": ["The learned potential PET-OMat, first guess at the structure, which DFT may not use (20 atoms): 11 s on 4 vCPUs (AMD EPYC).", "The learned potential PET-OMat, screening and relaxations of candidate slabs, 3 runs (at most 96 atoms): from 94 s (1 face) to 4.5 min (12 faces) on 16 vCPUs (Intel Xeon), summing to 7.6 min.", "r²SCAN+U relaxation in a fixed cell, 11 runs (spin-polarised): from 37 s (20 atoms, 72 k-points, 5 steps) to 12 min (60 atoms, 6 k-points, cell with vacuum, 29 steps) on 16 vCPUs, summing to 52 min.", "r²SCAN+U single point, 14 runs (spin-polarised): from 11 s (20 atoms, 54 k-points) to 9.8 min (100 atoms, 12 k-points, cell with vacuum) on 16 vCPUs, summing to 41 min.", "r²SCAN+U single point with band energies, 3 runs (spin-polarised): from 10 s (20 atoms, 36 k-points, bands at 1 k-point) to 7.6 min (120 atoms, 6 k-points, bands at 17 k-points, cell with vacuum) on 16 vCPUs, summing to 15 min.", "HSE06 single point with band energies, 2 runs (20 atoms, 36 k-points, bands at 2 k-points, spin-polarised): 63 to 67 s each on 16 vCPUs.", "PBEsol+U single point, 2 runs (20 atoms, 12 k-points, spin-polarised): 7 to 8 s each on 4 vCPUs (AMD EPYC).", "PBEsol+U search for the lowest filling of the orbitals (20 atoms, 12 k-points, spin-polarised, light settings): 46 s on 4 vCPUs (AMD EPYC).", "HSE06 single point (80 atoms, 4 k-points, spin-polarised, cell with vacuum): 2.5 h on 32 vCPUs (AMD EPYC).", "Together these used 113 vCPU-hours.", "These runs were for 5 cuts of its faces together."]}}